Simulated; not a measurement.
{"material": "amorphous SiO₂/largely crystalline HfO₂ with an oxide layer of 50% B and 50% Mo", "family": "dipole layers between amorphous silica and largely crystalline hafnia", "design": {"dopant": "Mo", "codopant": "B", "share": 50}, "added_cations_1e14_per_cm2": {"B": 3.63, "Mo": 3.63}, "method": "Learned potentials made this structure. NEP89 quenched the two films, and PET-MAD relaxed them, and then, with every mass set to 25 u, melted the middle of the stack at 5000 K, held it at 3200 K for 4.5 ps, cooled it to 1400 K in 9 ps and then to 100 K, and relaxed it. r²SCAN at 500 eV (PAW, Γ point, dipole correction) then relaxed it for up to 12 steps, towards 0.12 eV/Å. Atoms tagged 0 stayed where the potentials put them, and those tagged 2 moved as one body. The undoped stacks' and crystalline oxides' values were calculated beforehand in the DFT code, with the same PAW files. A threshold shift is the vacuum step of a blank, which is the same stack with a layer of HfO₂, less this stack's.", "check_against_measurements": "This method missed its check: for six elements, differences between mean shifts were 0.32 V off, where 0.25 was allowed and predicting no change gives 0.44. That supports a large change's direction, and not its size. The other quantities are unchecked. No measured shift was compared for B. No measured shift was compared for Mo.", "limits": "There is no silicon channel, gate metal or fixed charge, and the layer was put at the interface by hand. The potentials have no explicit long-range electrostatics. PET-MAD's energies favour large dipoles more than r²SCAN's do, so it probably exaggerates differences between layers. The slab's free faces can set its gap. The melt's height is fixed by an assumed volume for each oxide, which the added thickness mostly repeats.", "note": "This is one small glass. Its step scatters from glass to glass by 0.6 to 1.2 V, depending on the layer, so only the mean of many is a prediction. A state's shares are as the DFT code divides it among the atoms, and another division would give other shares.", "zero_of_the_shifts": "The blank only adds HfO₂ to HfO₂, which should shift nothing, yet its vacuum step lies 0.26 ± 0.05 V from that of the stack with no layer, for an unknown cause. So the zero of these shifts is unsure by about that much, and those from the blank were mostly more negative than the measured ones. This layer's mean shift is negative from the blank and positive from the stack with no layer, so the calculation doesn't show which way it moves a threshold.", "threshold_shift_of_all_cells_V": {"mean": -0.224, "standard_error": 0.072, "cells": 122, "mean_from_the_stack_with_no_layer": 0.048}, "r2SCAN": {"vacuum_step_hafnia_less_silica_eV": -1.536, "slab_gap_eV": 2.682, "highest_filled_state_shares": {"O": 0.96, "Si": 0.0, "Hf": 0.04, "B": 0.0, "Mo": 0.0}, "lowest_empty_state_shares": {"O": 0.38, "Si": 0.0, "Hf": 0.04, "B": 0.01, "Mo": 0.57}, "threshold_shift_V": 0.043, "largest_force_left_eV_per_angstrom": 0.084, "dopants": {"B": {"effective_coordination_number": 2.98, "oxygen_bond_angstrom": 1.379, "share_of_its_oxygens_on_Si": 0.0, "share_of_its_oxygens_on_Hf": 0.73}, "Mo": {"effective_coordination_number": 4.3, "oxygen_bond_angstrom": 1.81, "share_of_its_oxygens_on_Si": 0.06, "share_of_its_oxygens_on_Hf": 0.72}}, "Si_O_Si_bridges": 47, "oxygens_on_one_Si": 2, "O_O_bonds": 0}, "HSE06_on_that_structure": {"vacuum_step_hafnia_less_silica_eV": -1.637, "slab_gap_eV": 3.714}, "structure_from_the_learned_potentials": {"cell_angstrom": [10.5, 10.5, 30.0], "elements": "O Si Si O O Si Si O O Si O O Si O O O O O Si O O O O O O O O O Si O O Si O O O Si Si O O O Si O O O Si O O Si O O Si Si Si O Si O O O O Si O O Si Si Si O Si Si O O O O Hf Hf O Hf Hf O O O Hf Hf O O O O O O O O O O Hf O O O Hf Hf Hf O O O O O O Hf O Hf O O O O O O O O O Hf Hf Hf O O O Hf O O O Hf O O Hf Hf Hf O O Hf O O Hf O O Hf O Hf O O O B B O Mo B O O O O O Mo O O O B O O Mo O O O Mo O", "tags": "10001011111010010011000010101010111011110000100001011100011010100010011012111211221212221212222112122111222112121122222121111112121121222211112211111111111111111111111111", "positions_angstrom": [[10.336, 0.025, 10.195], [2.773, 7.508, 6.236], [5.548, 6.995, 7.04], [3.584, 1.217, 7.982], [2.591, 1.747, 10.249], [3.217, 6.475, 8.747], [10.39, 4.841, 10.71], [0.872, 0.631, 12.585], [4.189, 10.124, 10.175], [4.555, 9.769, 11.747], [8.215, 2.542, 9.354], [2.497, 7.604, 7.836], [2.325, 1.065, 13.203], [8.548, 8.969, 6.078], [0.393, 4.509, 6.815], [10.163, 8.757, 12.182], [6.854, 7.806, 7.552], [10.115, 5.268, 9.178], [3.895, 1.089, 9.542], [4.517, 8.148, 11.962], [9.142, 8.653, 8.649], [6.147, 5.694, 6.279], [2.276, 0.732, 5.849], [8.913, 0.657, 7.616], [1.228, 3.953, 10.868], [10.33, 0.14, 5.471], [3.481, 0.038, 12.675], [8.212, 4.478, 7.522], [10.184, 10.34, 11.83], [4.796, 1.503, 5.699], [9.1, 4.056, 11.295], [2.027, 4.667, 6.769], [3.094, 6.618, 10.326], [8.713, 0.27, 12.304], [5.202, 2.004, 9.874], [0.05, 9.358, 9.069], [5.264, 3.628, 9.71], [2.675, 2.6, 12.647], [6.052, 10.267, 12.105], [1.985, 7.771, 12.32], [6.69, 4.342, 6.98], [7.545, 0.778, 5.355], [4.416, 7.71, 6.084], [2.776, 3.269, 6.359], [7.327, 0.571, 11.537], [5.593, 3.934, 8.122], [2.401, 5.958, 5.801], [9.656, 5.201, 7.631], [9.346, 6.672, 7.02], [7.215, 2.175, 11.766], [8.824, 0.057, 6.084], [2.599, 3.139, 11.09], [0.618, 7.697, 11.457], [0.833, 8.19, 9.916], [1.202, 10.078, 6.176], [2.55, 5.073, 8.257], [4.798, 6.534, 8.401], [0.042, 6.202, 11.548], [3.867, 4.019, 10.476], [6.364, 1.635, 6.112], [6.537, 4.275, 10.486], [6.475, 1.238, 7.694], [7.802, 3.283, 10.754], [3.366, 1.736, 6.466], [7.773, 1.135, 8.678], [0.888, 9.844, 7.767], [3.341, 7.038, 11.858], [8.456, 7.984, 7.344], [6.737, 3.186, 5.867], [4.22, 4.046, 15.19], [7.45, 0.177, 9.944], [1.851, 8.677, 5.583], [2.766, 0.558, 16.697], [4.62, 2.191, 24.219], [9.85, 0.248, 20.913], [4.908, 1.438, 20.629], [1.313, 6.588, 20.516], [2.869, 1.042, 24.643], [3.095, 10.121, 21.054], [6.926, 3.586, 17.078], [2.867, 10.108, 23.116], [6.372, 10.107, 23.114], [5.399, 2.015, 18.663], [4.619, 3.444, 22.637], [1.015, 8.906, 19.821], [6.372, 8.734, 24.584], [9.87, 8.733, 24.595], [8.13, 8.696, 22.632], [0.981, 4.994, 19.228], [2.867, 6.295, 24.644], [9.282, 4.685, 17.654], [4.62, 0.719, 22.828], [9.867, 4.853, 23.12], [8.119, 5.972, 22.824], [6.37, 1.042, 24.642], [9.881, 6.434, 21.0], [8.023, 7.103, 20.594], [4.619, 7.441, 24.216], [4.031, 7.444, 16.981], [1.111, 8.695, 22.632], [8.122, 3.446, 22.635], [0.733, 3.325, 17.585], [8.588, 3.852, 20.155], [6.01, 7.269, 20.96], [1.118, 0.722, 22.827], [2.866, 4.855, 23.122], [4.618, 5.969, 22.829], [1.331, 0.45, 20.254], [3.189, 7.326, 20.952], [6.371, 3.483, 24.59], [6.466, 4.603, 20.996], [8.121, 0.722, 22.824], [2.287, 1.0, 14.818], [0.551, 2.532, 19.994], [1.118, 3.444, 22.64], [2.865, 8.734, 24.584], [6.369, 6.294, 24.643], [8.121, 2.189, 24.218], [6.369, 4.856, 23.119], [4.879, 3.65, 17.211], [4.62, 8.694, 22.632], [1.441, 5.016, 14.941], [3.796, 6.942, 14.944], [4.57, 8.744, 20.463], [7.615, 6.355, 18.747], [8.301, 8.828, 19.845], [6.187, 10.234, 20.99], [8.121, 7.441, 24.215], [4.25, 4.365, 19.003], [9.865, 3.481, 24.594], [8.065, 0.249, 20.006], [4.599, 5.781, 20.417], [1.116, 7.442, 24.217], [2.776, 4.92, 20.97], [9.866, 6.29, 24.644], [9.87, 10.103, 23.118], [9.869, 1.038, 24.645], [1.117, 5.97, 22.828], [2.342, 3.415, 19.144], [4.627, 10.4, 19.077], [6.895, 2.199, 20.75], [0.81, 5.511, 17.127], [2.869, 3.484, 24.595], [1.118, 2.188, 24.222], [2.833, 5.685, 16.887], [7.859, 6.049, 15.736], [10.342, 7.021, 16.266], [5.058, 0.798, 18.109], [9.861, 8.205, 16.651], [5.522, 5.654, 17.057], [7.127, 9.614, 16.444], [0.756, 8.436, 18.578], [10.42, 8.986, 17.648], [7.242, 10.444, 18.037], [1.633, 0.649, 18.356], [8.926, 1.72, 18.59], [8.708, 8.74, 16.094], [7.385, 5.37, 17.192], [5.81, 8.401, 16.465], [4.808, 0.666, 16.79], [1.253, 7.159, 18.439], [7.394, 3.503, 20.854], [3.147, 2.615, 17.408], [3.438, 5.651, 12.768], [9.784, 3.21, 18.822], [2.949, 9.064, 16.846], [6.977, 0.195, 15.173], [3.022, 2.035, 20.435], [3.143, 5.332, 14.613], [4.511, 7.312, 18.932]]}, "structure_after_r2SCAN": {"cell_angstrom": [10.5, 10.5, 30.0], "elements": "O Si Si O O Si Si O O Si O O Si O O O O O Si O O O O O O O O O Si O O Si O O O Si Si O O O Si O O O Si O O Si O O Si Si Si O Si O O O O Si O O Si Si Si O Si Si O O O O Hf Hf O Hf Hf O O O Hf Hf O O O O O O O O O O Hf O O O Hf Hf Hf O O O O O O Hf O Hf O O O O O O O O O Hf Hf Hf O O O Hf O O O Hf O O Hf Hf Hf O O Hf O O Hf O O Hf O Hf O O O B B O Mo B O O O O O Mo O O O B O O Mo O O O Mo O", "tags": "10001011111010010011000010101010111011110000100001011100011010100010011012111211221212221212222112122111222112121122222121111112121121222211112211111111111111111111111111", "positions_angstrom": [[10.364, 0.057, 10.174], [2.773, 7.508, 6.236], [5.548, 6.995, 7.04], [3.584, 1.217, 7.982], [2.57, 1.945, 10.164], [3.217, 6.475, 8.747], [10.393, 4.937, 10.727], [0.906, 0.802, 12.552], [4.143, 10.261, 10.195], [4.56, 9.921, 11.742], [8.233, 2.545, 9.344], [2.497, 7.604, 7.836], [2.367, 1.257, 13.144], [8.548, 8.969, 6.078], [0.393, 4.509, 6.815], [10.264, 8.883, 12.237], [6.854, 7.806, 7.552], [10.115, 5.268, 9.178], [3.876, 1.21, 9.539], [4.545, 8.304, 11.87], [9.142, 8.653, 8.649], [6.147, 5.694, 6.279], [2.276, 0.732, 5.849], [8.913, 0.657, 7.616], [1.294, 4.164, 10.9], [10.33, 0.14, 5.471], [3.488, 0.154, 12.7], [8.212, 4.478, 7.522], [10.242, 10.445, 11.816], [4.796, 1.503, 5.699], [9.157, 4.062, 11.297], [2.027, 4.667, 6.769], [3.082, 6.692, 10.305], [8.754, 0.342, 12.268], [5.197, 2.089, 9.901], [0.05, 9.358, 9.069], [5.308, 3.704, 9.715], [2.769, 2.746, 12.563], [6.056, 10.394, 12.134], [2.02, 7.779, 12.328], [6.69, 4.342, 6.98], [7.545, 0.778, 5.355], [4.416, 7.71, 6.084], [2.776, 3.269, 6.359], [7.352, 0.641, 11.54], [5.593, 3.934, 8.122], [2.401, 5.958, 5.801], [9.656, 5.201, 7.631], [9.346, 6.672, 7.02], [7.24, 2.242, 11.753], [8.824, 0.057, 6.084], [2.642, 3.31, 11.04], [0.631, 7.762, 11.494], [0.835, 8.217, 9.941], [1.202, 10.078, 6.176], [2.55, 5.073, 8.257], [4.798, 6.534, 8.401], [-0.052, 6.31, 11.562], [3.93, 4.168, 10.457], [6.364, 1.635, 6.112], [6.609, 4.337, 10.448], [6.475, 1.238, 7.694], [7.85, 3.324, 10.731], [3.366, 1.736, 6.466], [7.773, 1.135, 8.678], [0.888, 9.844, 7.767], [3.408, 7.176, 11.79], [8.456, 7.984, 7.344], [6.737, 3.186, 5.867], [4.718, 4.516, 15.01], [7.444, 0.201, 9.956], [1.851, 8.677, 5.583], [3.298, 1.152, 16.489], [5.231, 2.84, 23.874], [10.435, 0.911, 20.593], [5.476, 2.077, 20.298], [1.901, 7.272, 20.186], [3.48, 1.691, 24.298], [3.726, 10.797, 20.716], [7.56, 4.227, 16.782], [3.478, 10.757, 22.771], [6.984, 10.756, 22.769], [6.04, 2.618, 18.336], [5.231, 4.093, 22.292], [1.609, 9.559, 19.521], [6.983, 9.383, 24.239], [10.481, 9.382, 24.25], [8.742, 9.345, 22.288], [1.532, 5.653, 18.938], [3.479, 6.944, 24.299], [9.876, 5.342, 17.323], [5.231, 1.368, 22.483], [10.478, 5.502, 22.775], [8.73, 6.621, 22.479], [6.982, 1.691, 24.297], [10.477, 7.134, 20.68], [8.626, 7.786, 20.249], [5.23, 8.09, 23.871], [4.666, 8.07, 16.618], [1.723, 9.344, 22.288], [8.733, 4.095, 22.29], [1.33, 3.965, 17.295], [9.154, 4.528, 19.783], [6.62, 7.94, 20.616], [1.73, 1.372, 22.482], [3.477, 5.504, 22.777], [5.229, 6.618, 22.484], [1.908, 1.11, 19.98], [3.798, 7.993, 20.597], [6.982, 4.132, 24.245], [7.052, 5.274, 20.635], [8.733, 1.371, 22.479], [2.396, 1.354, 14.752], [1.13, 3.193, 19.717], [1.73, 4.093, 22.295], [3.476, 9.384, 24.239], [6.981, 6.943, 24.298], [8.733, 2.838, 23.873], [6.981, 5.504, 22.774], [5.52, 4.209, 16.942], [5.232, 9.343, 22.288], [1.867, 5.522, 14.856], [4.362, 7.446, 14.648], [5.175, 9.394, 20.1], [8.228, 7.069, 18.378], [8.905, 9.509, 19.503], [6.78, 10.895, 20.638], [8.732, 8.09, 23.87], [4.876, 4.984, 18.702], [10.476, 4.13, 24.249], [8.656, 0.925, 19.658], [5.212, 6.439, 20.068], [1.727, 8.091, 23.872], [3.384, 5.589, 20.624], [10.478, 6.939, 24.3], [10.481, 10.752, 22.773], [10.48, 1.687, 24.3], [1.728, 6.619, 22.484], [2.934, 4.105, 18.855], [5.182, 11.04, 18.716], [7.47, 2.867, 20.404], [1.297, 6.203, 16.826], [3.48, 4.133, 24.25], [1.73, 2.837, 23.877], [3.389, 6.318, 16.635], [8.435, 6.717, 15.406], [10.873, 7.737, 15.956], [5.662, 1.423, 17.758], [10.418, 8.931, 16.345], [6.113, 6.244, 16.746], [7.677, 10.325, 16.077], [1.313, 9.105, 18.276], [10.982, 9.686, 17.36], [7.779, 11.097, 17.702], [2.156, 1.281, 18.092], [9.552, 2.351, 18.276], [9.288, 9.506, 15.77], [7.982, 6.029, 16.864], [6.399, 9.064, 16.054], [5.386, 1.32, 16.441], [1.782, 7.823, 18.122], [7.956, 4.171, 20.432], [3.745, 3.211, 17.186], [3.721, 5.864, 12.715], [10.408, 3.851, 18.501], [3.565, 9.668, 16.612], [7.539, 0.93, 14.826], [3.605, 2.693, 20.117], [3.603, 5.821, 14.582], [5.138, 7.947, 18.578]]}, "run_times": ["melt and quench of 2 cells with the learned potential PET-MAD, 64 runs (170 atoms): 2,168 to 5,358 s each on 4 vCPUs (AMD EPYC, Intel Xeon).", "r²SCAN relaxation, 128 runs (170 atoms): 112 to 1,341 s each on 16 vCPUs (AMD EPYC, Intel Xeon).", "HSE06 single point, 4 runs (170 atoms): 652 to 922 s each on 16 vCPUs (AMD EPYC, Intel Xeon)."]}